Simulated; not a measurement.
{"formula": "Sr2CaO3", "space_group": "P-3m1", "property": "band gap", "method": {"name": "HSE06, without phonons or spin–orbit coupling, but for the values that name the coupling", "program": "dft", "known_error": "In our tests on four oxides of alkali or alkaline-earth metals to which it gave over 4 eV, HSE06 was 1.0 to 1.7 eV narrower than the measured band gap."}, "notes": ["In hindsight, the tests on four oxides probably overstate HSE06's error by about a fifth, since for Li₂O and CaO they set its indirect gap against a measured one that is probably direct. With its direct gaps for those two, HSE06 is about 0.8 to 1.35 eV too narrow."], "values": {"band_gap_eV": 4.87, "gap_type": "indirect", "valence_top_at": "Γ", "conduction_bottom_at": "M", "least_direct_gap_eV": 5.07, "least_direct_gap_at": "M", "band_gap_with_spin_orbit_eV": 4.86}, "structure": {"cell": {"a": 3.561, "c": 8.745}, "sites": [["Sr", "2d", "1/3", "2/3", 0.327], ["Ca", "1a", 0, 0, 0], ["O", "1b", 0, 0, 0.5], ["O", "2d", "1/3", "2/3", 0.8459]], "relaxed_in": "r²SCAN", "starting_structure": "a calculated one from the Open Quantum Materials Database"}, "ground_state": {"method": "r²SCAN", "program": "dft", "energy_above_hull_meV_per_atom": 25, "band_gap_eV": 3.85, "magnetic_order": "none"}, "notes_on_the_results": {"notes": ["The gap with spin–orbit coupling is HSE06's, less the 0.01 eV that the coupling takes from the gap in r²SCAN on this structure."]}, "run_times": {"this_property": ["HSE06 single point with band energies (6 atoms, 81 k-points, bands at 1 k-point): 9 s on 16 vCPUs (Intel Xeon).", "r²SCAN+SOC single point with band energies (6 atoms, 144 k-points, with a search for the band edges): 25 s on 16 vCPUs (Intel Xeon).", "Together these used 9.1 vCPU-minutes.", "Of these, the runs added for a study of the band edges with spin–orbit coupling used 6.7 vCPU-minutes."]}}